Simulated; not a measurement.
{"material": "V₃Si on Cd₂SeTe(110)", "family": "semiconductors under one contact", "design": {"semiconductor": "Cd2SeTe", "face": "(110)", "contact": "V3Si"}, "name": "V₃Si on Cd₂SeTe(110)", "semiconductor": "Cd2SeTe", "semiconductor_face": "(110)", "contact": "V3Si", "contact_structure": "A15", "contact_space_group": "Pm-3n", "spin": "none, so any magnetic order is left out", "terminating_element": null, "segregated_element": null, "method": "Periodic cells of alternating semiconductor and contact, each with two interfaces and its own orientation of the contact, which takes the strain. The learned potential PET-MAD chose each cell's endings and arrangement. Our DFT code then relaxed all but the semiconductor's middle in r²SCAN (PAW, 480 eV). A barrier joins r²SCAN's Fermi level to the bulk's HSE06 band edges through the electrostatic potential in that middle, with spin–orbit coupling in the valence edge. It and the interface energy are means of the cell's two interfaces. The interface energy is against the bulk semiconductor and the strained contact, whose strain energy is the learned potential's, at the chemical potentials given, which are in the middle of any range that is left free, and against the pure element for any added atoms. That with no reservoir has each cell at the potentials that favour it least, of those that the two crystals allow with the difference between the two mixed elements held as given. A relaxation has settled once its forces are under 0.12 eV/Å and the next step promises under 0.03 eV, or once they are under 0.35 eV/Å and two steps have gained under 0.03 eV.", "check_against_measurements": {"summary": "The calculated electron barriers were compared with 84 published values, for cleanly laid metals and a few silicides on 16 semiconductors, and their difference between two semiconductors under one contact was 0.42 eV off (root mean square), or 0.38 eV without two partly finished cases. Diamond, SiC, GaN and ZnO were then set aside, as their barriers had been 0.6 to 1.2 eV off in separate checks of changing the contact, and on the other eleven it was 0.30 eV off, against 0.58 eV for predicting none, with barriers that were 0.16 eV too low on average, and nearly 0.4 eV on ZnS, ZnTe and CdTe. The difference between two contacts on one III–V crystal was worse than predicting none, and so was that between two nitrides or other such compounds on Si or Ge. On Ge, counting a later comparison, six of the seven contacts that were calculated under 0.35 eV measure 0.49 to 0.60. The ordered alloys, InAs, GaSb, AlSb, AlP, BP, BAs, BeTe, CdSe, the polar faces of CdS, compound contacts on any of these but Si and Ge, hole barriers, interface energies and the effect of changing the face are unchecked.", "properties": {"electron barrier": {"bar": "missed, with an error in a change of 0.42 eV, against a bar of 0.40 and 1.50 for predicting no change, once two partly finished cases are counted", "least_change_taken_as_resolved": "0.45 eV"}}, "failed": {"a barrier's change between two contacts on one III–V crystal": "an error in a change of 0.22 eV, against a bar of 0.40 and 0.17 for predicting no change", "a barrier's change between two nitrides or other such compounds on Si or Ge": "an error in a change of 0.36 eV, against a bar of 0.40 and 0.26 for predicting no change"}}, "notes": ["every interface is clean and at 0 K; the search lets the outer 3 to 4 Å of each crystal mix, which for a reactive metal can take up most or all of the contact, as that may be only 11 Å thick", "the search is short and can miss the lowest arrangement, and the barriers have no image lowering or band bending", "the k-mesh is shifted to leave out the zone's centre, so states at a band's very edge aren't sampled; a negative barrier means that the Fermi level lies in the band, and its size is rough", "VASP supplied the band edges' small steps from the k-mesh to the true extrema, and the spin–orbit shift", "the two mixed elements' chemical potentials differ as the energies of formation of CdSe and CdTe do, or as nearly as the contact allows", "Cd₂SeTe is an ordered crystal, which stands for the alloy with equal parts", "a parent compound's calculated gap is 0.2 to 0.4 eV too narrow, so this crystal's is probably narrower than the real alloy's"], "caution": "Some of these results are doubtful; see the notes after them.", "electron_barrier_eV": -0.35, "hole_barrier_eV": 1.45, "hse06_band_gap_eV": 1.1, "interface_energy_J_per_m2": 0.96, "interface_energy_with_no_reservoir_J_per_m2": 1.52, "values_are": "means over the cells", "cells_without_a_result": 0, "barrier_standard_error_eV": 0.16, "barrier_standard_error_is": "from the difference between a cell's two interfaces", "chemical_potentials_against_the_elements_eV": {"Cd": -0.55, "Se": -0.95, "Te": -0.55, "V": -0.34, "Si": -1.01}, "cells": [{"contact_face": "(100)", "contact_strains_percent": [2.1, -4.4], "area_angstrom2": 85.4, "formula": "Cd29Se19Si24Te16V74", "electron_barrier_eV": -0.48, "hole_barrier_eV": 1.58, "interface_energy_J_per_m2": 1.13, "rough_electron_barriers_at_the_semiconductors_upper_and_lower_faces_from_the_field_in_its_middle_eV": [-0.74, -0.23], "k_mesh": [4, 2, 1], "largest_force_eV_per_angstrom": 0.06, "relaxation_settled": true, "thickest_mixed_layer_angstrom": 0.0, "contact_atoms": 98, "contact_atoms_over_3.6_angstrom_from_the_semiconductors": 70, "structure_from_the_learned_potential": {"lattice_angstrom": [[0.0, 6.324, 0.0], [-13.502, 0.0, 0.0], [-4.728, -2.222, 40.24]], "species": ["V", "V", "V", "V", "V", "Si", "Si", "V", "V", "V", "Si", "V", "V", "V", "V", "Si", "V", "V", "Se", "Cd", "Se", "Se", "Se", "Te", "Te", "Te", "Cd", "Cd", "Cd", "Se", "Cd", "Se", "Cd", "Se", "Cd", "Cd", "Te", "Cd", "Te", "Cd", "Te", "Se", "Cd", "Se", "Cd", "Se", "Cd", "Cd", "Te", "Cd", "Te", "Cd", "Te", "Se", "Cd", "Se", "Cd", "Se", "Cd", "Cd", "Te", "Cd", "Te", "Cd", "Te", "Se", "Cd", "Se", "Cd", "Se", "Cd", "Cd", "Cd", "Cd", "Te", "Te", "Te", "Cd", "Te", "Se", "Se", "Se", "V", "V", "V", "V", "Si", "V", "Si", "Si", "Si", "V", "V", "V", "V", "V", "V", "V", "V", "V", "V", "V", "V", "V", "V", "V", "V", "V", "V", "V", "Si", "Si", "Si", "Si", "V", "V", "V", "V", "V", "V", "V", "V", "V", "V", "V", "V", "Si", "Si", "Si", "Si", "V", "V", "V", "V", "V", "V", "V", "V", "V", "V", "V", "V", "Si", "Si", "Si", "Si", "V", "V", "V", "V", "V", "V", "V", "V", "V", "V", "V", "V", "Si", "Si", "Si", "Si"], "cartesian_positions_angstrom": [[-5.969, 5.075, -14.409], [-2.645, 1.872, -14.371], [-9.335, 1.927, -14.339], [-12.735, 5.035, -14.275], [-1.878, 5.86, -13.454], [-7.575, 3.463, -13.479], [-11.038, 0.337, -13.386], [-6.812, 1.053, -13.397], [-11.934, 2.696, -13.341], [-0.088, 1.103, -13.357], [-1.022, 3.429, -13.349], [-3.44, 4.244, -13.35], [-8.436, 5.931, -13.333], [-5.164, 2.709, -13.326], [-10.048, 4.283, -13.283], [-4.324, 0.331, -13.287], [-6.106, 5.053, -12.082], [-2.646, 1.943, -11.92], [-11.949, 4.507, -11.782], [-9.456, 1.924, -11.557], [-1.008, 0.142, -11.32], [-4.345, 3.631, -11.11], [-8.457, 4.756, -11.098], [-6.822, 1.59, -9.354], [-11.122, 1.572, -9.164], [-2.345, 1.834, -8.96], [-8.93, -0.156, -8.709], [-13.545, 0.223, -8.679], [-4.572, 0.212, -8.524], [-8.965, 4.601, -6.644], [-11.217, 3.179, -6.831], [-4.61, 4.695, -6.695], [-6.791, 3.036, -6.917], [0.05, 4.744, -6.763], [-2.272, 3.42, -6.644], [-9.002, 6.213, -4.5], [-11.252, 1.58, -4.5], [-4.501, 6.213, -4.5], [-6.751, 1.58, -4.5], [0.0, 6.213, -4.5], [-2.25, 1.58, -4.5], [-9.002, 4.744, -2.25], [-11.252, 3.273, -2.25], [-4.501, 4.744, -2.25], [-6.751, 3.273, -2.25], [0.0, 4.744, -2.25], [-2.25, 3.273, -2.25], [-9.002, 6.213, 0.0], [-11.252, 1.58, 0.0], [-4.501, 6.213, 0.0], [-6.751, 1.58, 0.0], [0.0, 6.213, 0.0], [-2.25, 1.58, 0.0], [-9.002, 4.744, 2.25], [-11.252, 3.273, 2.25], [-4.501, 4.744, 2.25], [-6.751, 3.273, 2.25], [0.0, 4.744, 2.25], [-2.25, 3.273, 2.25], [-9.002, 6.213, 4.5], [-11.252, 1.58, 4.5], [-4.501, 6.213, 4.5], [-6.751, 1.58, 4.5], [0.0, 6.213, 4.5], [-2.25, 1.58, 4.5], [-9.043, 4.693, 6.692], [-11.258, 3.147, 6.868], [-4.52, 4.672, 6.699], [-6.798, 3.204, 6.816], [-0.011, 4.65, 6.686], [-2.271, 3.205, 6.845], [-9.054, 0.374, 8.344], [-13.41, 0.314, 8.345], [-4.643, 0.342, 8.364], [-6.827, 1.764, 9.217], [-2.264, 1.555, 9.237], [-11.267, 1.728, 9.302], [-2.148, 1.371, 12.174], [-5.584, 1.185, 12.696], [-2.251, 4.455, 12.936], [-9.039, 4.388, 12.946], [-12.404, 1.285, 12.958], [-0.593, 6.038, 13.93], [-3.909, 2.873, 13.948], [-10.717, 2.843, 13.947], [-7.359, 5.936, 13.958], [-2.271, 1.266, 15.161], [-6.486, 2.003, 15.176], [-9.016, 1.246, 15.162], [-12.396, 4.43, 15.175], [-5.639, 4.405, 15.185], [-11.529, 0.486, 15.202], [-1.395, 3.663, 15.218], [-3.143, 5.193, 15.215], [-9.893, 5.186, 15.209], [-8.139, 3.628, 15.217], [-13.268, 2.05, 15.232], [-4.787, 0.479, 15.24], [-10.706, 2.836, 16.222], [-0.587, 6.011, 16.232], [-7.328, 5.991, 16.231], [-3.948, 2.837, 16.244], [-11.542, 5.19, 17.51], [-8.163, 2.018, 17.503], [-4.788, 5.182, 17.522], [-1.42, 2.027, 17.522], [-9.873, 0.486, 17.504], [-6.496, 3.643, 17.518], [-3.119, 0.491, 17.525], [-13.252, 3.656, 17.512], [-12.399, 1.258, 17.523], [-9.018, 4.414, 17.521], [-5.643, 1.254, 17.533], [-2.27, 4.421, 17.53], [-0.584, 6.005, 18.68], [-10.709, 2.838, 18.674], [-7.328, 5.993, 18.678], [-3.954, 2.834, 18.688], [-11.533, 0.494, 19.865], [-8.153, 3.652, 19.866], [-4.778, 0.49, 19.884], [-1.411, 3.658, 19.884], [-13.26, 2.021, 19.871], [-9.879, 5.179, 19.865], [-6.5, 2.013, 19.879], [-3.127, 5.179, 19.886], [-12.401, 4.421, 19.865], [-9.018, 1.253, 19.859], [-5.64, 4.412, 19.877], [-2.27, 1.256, 19.888], [-0.586, 5.997, 21.07], [-10.707, 2.84, 21.04], [-7.328, 5.999, 21.05], [-3.956, 2.835, 21.079], [-11.534, 5.184, 22.21], [-8.158, 2.017, 22.215], [-4.782, 5.178, 22.239], [-1.418, 2.018, 22.261], [-9.876, 0.49, 22.214], [-6.502, 3.647, 22.23], [-3.12, 0.496, 22.264], [-13.261, 3.656, 22.223], [-12.403, 1.258, 22.214], [-9.017, 4.418, 22.221], [-5.637, 1.252, 22.242], [-2.272, 4.414, 22.249], [-0.589, 6.01, 23.452], [-10.706, 2.837, 23.398], [-7.332, 5.997, 23.426], [-3.947, 2.823, 23.481], [-11.511, 0.472, 24.505], [-8.182, 3.652, 24.574], [-4.786, 0.488, 24.61], [-1.403, 3.653, 24.598], [-13.244, 2.039, 24.556], [-9.87, 5.179, 24.589], [-6.518, 2.008, 24.57], [-3.13, 5.194, 24.573], [-12.401, 4.43, 24.558], [-9.024, 1.247, 24.576], [-5.638, 4.408, 24.576], [-2.257, 1.268, 24.659]]}, "structure_relaxed_in_r2scan": {"lattice_angstrom": [[0.0, 6.324, 0.0], [-13.502, 0.0, 0.0], [-4.713, -2.208, 40.335]], "species": ["V", "V", "V", "V", "V", "Si", "Si", "V", "V", "V", "Si", "V", "V", "V", "V", "Si", "V", "V", "Se", "Cd", "Se", "Se", "Se", "Te", "Te", "Te", "Cd", "Cd", "Cd", "Se", "Cd", "Se", "Cd", "Se", "Cd", "Cd", "Te", "Cd", "Te", "Cd", "Te", "Se", "Cd", "Se", "Cd", "Se", "Cd", "Cd", "Te", "Cd", "Te", "Cd", "Te", "Se", "Cd", "Se", "Cd", "Se", "Cd", "Cd", "Te", "Cd", "Te", "Cd", "Te", "Se", "Cd", "Se", "Cd", "Se", "Cd", "Cd", "Cd", "Cd", "Te", "Te", "Te", "Cd", "Te", "Se", "Se", "Se", "V", "V", "V", "V", "Si", "V", "Si", "Si", "Si", "V", "V", "V", "V", "V", "V", "V", "V", "V", "V", "V", "V", "V", "V", "V", "V", "V", "V", "V", "Si", "Si", "Si", "Si", "V", "V", "V", "V", "V", "V", "V", "V", "V", "V", "V", "V", "Si", "Si", "Si", "Si", "V", "V", "V", "V", "V", "V", "V", "V", "V", "V", "V", "V", "Si", "Si", "Si", "Si", "V", "V", "V", "V", "V", "V", "V", "V", "V", "V", "V", "V", "Si", "Si", "Si", "Si"], "cartesian_positions_angstrom": [[-5.967, 5.055, -14.485], [-2.639, 1.851, -14.454], [-9.346, 1.905, -14.333], [-12.744, 5.005, -14.29], [-1.868, 5.87, -13.484], [-7.591, 3.468, -13.533], [-11.04, 0.309, -13.464], [-6.807, 1.042, -13.466], [-11.968, 2.643, -13.414], [-0.069, 1.028, -13.396], [-1.031, 3.39, -13.423], [-3.434, 4.23, -13.424], [-8.45, 5.898, -13.374], [-5.167, 2.72, -13.382], [-10.075, 4.231, -13.287], [-4.334, 0.323, -13.336], [-6.168, 5.058, -12.13], [-2.625, 1.989, -11.914], [-11.982, 4.325, -11.753], [-9.343, 1.897, -11.576], [-1.057, 0.13, -11.325], [-4.351, 3.636, -11.183], [-8.497, 4.767, -11.094], [-6.825, 1.57, -9.279], [-11.115, 1.549, -9.167], [-2.306, 1.884, -8.959], [-8.953, -0.207, -8.733], [-13.538, 0.215, -8.692], [-4.529, 0.283, -8.467], [-8.981, 4.599, -6.607], [-11.214, 3.16, -6.868], [-4.604, 4.713, -6.67], [-6.8, 3.071, -6.917], [0.062, 4.743, -6.737], [-2.27, 3.449, -6.65], [-9.002, 6.213, -4.5], [-11.252, 1.58, -4.5], [-4.501, 6.213, -4.5], [-6.751, 1.58, -4.5], [0.0, 6.213, -4.5], [-2.25, 1.58, -4.5], [-9.002, 4.744, -2.25], [-11.252, 3.273, -2.25], [-4.501, 4.744, -2.25], [-6.751, 3.273, -2.25], [0.0, 4.744, -2.25], [-2.25, 3.273, -2.25], [-9.002, 6.213, 0.0], [-11.252, 1.58, 0.0], [-4.501, 6.213, 0.0], [-6.751, 1.58, 0.0], [0.0, 6.213, 0.0], [-2.25, 1.58, 0.0], [-9.002, 4.744, 2.25], [-11.252, 3.273, 2.25], [-4.501, 4.744, 2.25], [-6.751, 3.273, 2.25], [0.0, 4.744, 2.25], [-2.25, 3.273, 2.25], [-9.002, 6.213, 4.5], [-11.252, 1.58, 4.5], [-4.501, 6.213, 4.5], [-6.751, 1.58, 4.5], [0.0, 6.213, 4.5], [-2.25, 1.58, 4.5], [-9.041, 4.685, 6.673], [-11.26, 3.153, 6.87], [-4.534, 4.682, 6.682], [-6.797, 3.199, 6.827], [-0.002, 4.665, 6.676], [-2.274, 3.23, 6.821], [-9.049, 0.358, 8.337], [-13.45, 0.32, 8.359], [-4.62, 0.35, 8.355], [-6.826, 1.742, 9.206], [-2.276, 1.617, 9.167], [-11.267, 1.711, 9.274], [-2.159, 1.346, 12.181], [-5.59, 1.186, 12.708], [-2.253, 4.462, 12.968], [-9.038, 4.377, 12.954], [-12.386, 1.284, 12.972], [-0.582, 6.062, 13.903], [-3.901, 2.851, 13.929], [-10.712, 2.84, 13.921], [-7.367, 5.909, 13.932], [-2.258, 1.268, 15.222], [-6.492, 1.984, 15.196], [-9.018, 1.236, 15.183], [-12.393, 4.423, 15.193], [-5.636, 4.401, 15.199], [-11.526, 0.494, 15.219], [-1.372, 3.679, 15.239], [-3.162, 5.179, 15.236], [-9.892, 5.174, 15.211], [-8.125, 3.626, 15.216], [-13.27, 2.033, 15.252], [-4.758, 0.483, 15.252], [-10.705, 2.831, 16.245], [-0.585, 6.008, 16.254], [-7.322, 5.984, 16.25], [-3.947, 2.828, 16.263], [-11.533, 5.174, 17.518], [-8.161, 2.0, 17.503], [-4.787, 5.162, 17.517], [-1.408, 2.011, 17.533], [-9.873, 0.489, 17.497], [-6.498, 3.645, 17.512], [-3.117, 0.503, 17.532], [-13.242, 3.666, 17.512], [-12.394, 1.255, 17.555], [-9.015, 4.406, 17.534], [-5.64, 1.244, 17.554], [-2.268, 4.417, 17.561], [-0.58, 5.996, 18.709], [-10.706, 2.832, 18.698], [-7.324, 5.984, 18.693], [-3.954, 2.827, 18.704], [-11.529, 0.514, 19.892], [-8.146, 3.672, 19.878], [-4.77, 0.507, 19.898], [-1.4, 3.674, 19.91], [-13.267, 1.998, 19.895], [-9.884, 5.152, 19.882], [-6.496, 1.985, 19.896], [-3.13, 5.156, 19.908], [-12.394, 4.419, 19.887], [-9.011, 1.249, 19.876], [-5.635, 4.408, 19.887], [-2.27, 1.254, 19.914], [-0.583, 5.999, 21.087], [-10.7, 2.839, 21.06], [-7.321, 5.993, 21.063], [-3.953, 2.837, 21.1], [-11.523, 5.178, 22.242], [-8.142, 2.0, 22.244], [-4.778, 5.15, 22.279], [-1.405, 1.996, 22.302], [-9.884, 0.511, 22.25], [-6.506, 3.657, 22.25], [-3.126, 0.5, 22.293], [-13.262, 3.679, 22.264], [-12.401, 1.261, 22.249], [-9.01, 4.419, 22.248], [-5.63, 1.247, 22.263], [-2.268, 4.409, 22.273], [-0.583, 5.994, 23.48], [-10.701, 2.837, 23.436], [-7.324, 6.0, 23.454], [-3.945, 2.81, 23.515], [-11.513, 0.498, 24.571], [-8.174, 3.662, 24.62], [-4.786, 0.496, 24.631], [-1.396, 3.654, 24.628], [-13.254, 2.028, 24.607], [-9.866, 5.172, 24.64], [-6.511, 1.997, 24.614], [-3.119, 5.161, 24.629], [-12.387, 4.429, 24.589], [-9.011, 1.245, 24.591], [-5.631, 4.4, 24.597], [-2.249, 1.248, 24.678]]}}, {"contact_face": "(110)", "contact_strains_percent": [-3.8, -4.4], "area_angstrom2": 56.9, "formula": "Cd19Se13Si16Te13V52", "electron_barrier_eV": -0.21, "hole_barrier_eV": 1.31, "interface_energy_J_per_m2": 0.79, "rough_electron_barriers_at_the_semiconductors_upper_and_lower_faces_from_the_field_in_its_middle_eV": [-0.41, -0.02], "k_mesh": [4, 4, 1], "largest_force_eV_per_angstrom": 0.057, "relaxation_settled": true, "thickest_mixed_layer_angstrom": 0.0, "contact_atoms": 68, "contact_atoms_over_3.6_angstrom_from_the_semiconductors": 44, "structure_from_the_learned_potential": {"lattice_angstrom": [[4.501, 6.324, 0.0], [-4.501, 6.324, 0.0], [1.082, 1.564, 40.508]], "species": ["V", "V", "V", "V", "V", "V", "V", "V", "Si", "Si", "Si", "Si", "V", "V", "V", "V", "Se", "Te", "Se", "Se", "Cd", "Te", "Cd", "Te", "Cd", "Se", "Cd", "Se", "Cd", "Cd", "Te", "Cd", "Te", "Se", "Cd", "Se", "Cd", "Cd", "Te", "Cd", "Te", "Se", "Cd", "Se", "Cd", "Cd", "Te", "Cd", "Te", "Se", "Cd", "Se", "Cd", "Cd", "Cd", "Te", "Te", "Te", "Te", "Se", "Se", "V", "V", "V", "V", "V", "V", "V", "V", "V", "V", "V", "V", "Si", "Si", "Si", "Si", "V", "V", "V", "V", "V", "V", "V", "V", "V", "V", "V", "V", "Si", "Si", "Si", "Si", "V", "V", "V", "V", "V", "V", "V", "V", "V", "V", "V", "V", "Si", "Si", "Si", "Si", "V", "V", "V", "V"], "cartesian_positions_angstrom": [[0.032, 5.042, -16.192], [0.036, 11.355, -16.191], [2.275, 5.032, -16.106], [-2.209, 5.046, -16.084], [-1.133, 9.029, -15.223], [-3.298, 7.38, -15.222], [1.213, 7.387, -15.21], [-1.14, 2.694, -15.206], [3.519, 6.517, -14.5], [1.028, 3.542, -14.487], [1.051, 9.874, -14.468], [-0.953, 6.54, -14.462], [-3.227, 5.782, -13.458], [-1.215, 10.632, -13.449], [1.259, 5.736, -13.415], [-1.185, 4.338, -13.403], [-2.199, 8.198, -12.928], [2.272, 8.162, -12.608], [0.158, 4.867, -11.401], [0.028, 11.457, -11.389], [0.132, 8.968, -10.656], [-2.13, 7.986, -9.156], [-0.074, 6.014, -8.925], [2.113, 7.895, -8.895], [-4.501, 6.422, -9.002], [-0.009, 11.158, -6.821], [2.321, 3.206, -6.797], [0.012, 4.63, -6.693], [-2.312, 3.308, -6.694], [0.0, 12.537, -4.5], [-2.25, 7.905, -4.5], [0.0, 6.213, -4.5], [2.25, 7.905, -4.5], [0.0, 11.068, -2.25], [2.25, 3.273, -2.25], [0.0, 4.744, -2.25], [-2.25, 3.273, -2.25], [0.0, 12.537, 0.0], [-2.25, 7.905, 0.0], [0.0, 6.213, 0.0], [2.25, 7.905, 0.0], [0.0, 11.068, 2.25], [2.25, 3.273, 2.25], [0.0, 4.744, 2.25], [-2.25, 3.273, 2.25], [0.0, 12.537, 4.5], [-2.25, 7.905, 4.5], [0.0, 6.213, 4.5], [2.25, 7.905, 4.5], [-0.01, 10.999, 6.685], [2.239, 3.179, 6.854], [-0.01, 4.675, 6.685], [-2.261, 3.178, 6.854], [-0.01, 0.343, 8.364], [-0.01, 6.668, 8.363], [2.24, 8.013, 9.247], [-2.261, 8.013, 9.246], [2.236, 4.912, 12.168], [-2.265, 4.913, 12.169], [-0.014, 8.182, 12.517], [-0.015, 1.858, 12.517], [2.236, 7.491, 13.305], [-2.265, 7.493, 13.306], [-0.013, 12.045, 13.341], [-0.012, 5.721, 13.341], [1.114, 9.751, 14.24], [-1.138, 9.749, 14.241], [1.114, 3.426, 14.24], [-1.139, 3.425, 14.242], [2.237, 5.832, 14.91], [-2.264, 5.832, 14.911], [-0.013, 7.354, 14.981], [-0.013, 1.03, 14.982], [-0.014, 11.336, 15.862], [-0.014, 5.012, 15.863], [2.237, 8.173, 15.87], [-2.264, 8.173, 15.87], [-0.013, 8.955, 16.754], [-0.013, 2.631, 16.754], [2.238, 4.245, 16.742], [-2.263, 4.244, 16.742], [1.112, 6.598, 17.565], [-3.389, 6.598, 17.564], [-1.135, 6.6, 17.568], [3.366, 6.6, 17.568], [-0.013, 10.564, 18.4], [-0.013, 4.24, 18.401], [-2.262, 8.96, 18.404], [2.239, 8.961, 18.404], [-2.265, 5.019, 19.284], [2.236, 5.019, 19.284], [-0.012, 8.181, 19.287], [-0.012, 1.856, 19.287], [-0.014, 5.799, 20.178], [-0.014, 12.121, 20.176], [-2.261, 7.402, 20.176], [2.24, 7.402, 20.176], [1.113, 3.439, 21.0], [1.114, 9.763, 20.998], [-1.136, 3.442, 21.004], [-1.137, 9.764, 21.004], [-0.007, 7.405, 21.826], [-0.007, 1.078, 21.826], [-2.264, 5.798, 21.826], [2.234, 5.799, 21.826], [2.251, 8.198, 22.711], [-2.251, 8.192, 22.714], [-0.025, 5.01, 22.715], [-0.024, 11.331, 22.71], [-0.001, 2.649, 23.627], [0.001, 8.969, 23.635], [-2.272, 4.236, 23.634], [2.225, 4.232, 23.626]]}, "structure_relaxed_in_r2scan": {"lattice_angstrom": [[4.501, 6.324, 0.0], [-4.501, 6.324, 0.0], [1.07, 1.561, 40.505]], "species": ["V", "V", "V", "V", "V", "V", "V", "V", "Si", "Si", "Si", "Si", "V", "V", "V", "V", "Se", "Te", "Se", "Se", "Cd", "Te", "Cd", "Te", "Cd", "Se", "Cd", "Se", "Cd", "Cd", "Te", "Cd", "Te", "Se", "Cd", "Se", "Cd", "Cd", "Te", "Cd", "Te", "Se", "Cd", "Se", "Cd", "Cd", "Te", "Cd", "Te", "Se", "Cd", "Se", "Cd", "Cd", "Cd", "Te", "Te", "Te", "Te", "Se", "Se", "V", "V", "V", "V", "V", "V", "V", "V", "V", "V", "V", "V", "Si", "Si", "Si", "Si", "V", "V", "V", "V", "V", "V", "V", "V", "V", "V", "V", "V", "Si", "Si", "Si", "Si", "V", "V", "V", "V", "V", "V", "V", "V", "V", "V", "V", "V", "Si", "Si", "Si", "Si", "V", "V", "V", "V"], "cartesian_positions_angstrom": [[0.038, 5.043, -16.194], [0.046, 11.357, -16.196], [2.284, 5.026, -16.106], [-2.202, 5.049, -16.089], [-1.11, 9.016, -15.221], [-3.309, 7.389, -15.228], [1.203, 7.395, -15.207], [-1.12, 2.683, -15.205], [3.497, 6.521, -14.544], [1.068, 3.531, -14.528], [1.085, 9.867, -14.511], [-0.984, 6.556, -14.508], [-3.26, 5.772, -13.46], [-1.162, 10.632, -13.454], [1.21, 5.735, -13.427], [-1.126, 4.339, -13.409], [-2.199, 8.208, -12.938], [2.307, 8.159, -12.612], [0.131, 4.954, -11.372], [0.044, 11.476, -11.36], [0.077, 8.896, -10.801], [-2.15, 7.983, -9.144], [-0.075, 6.041, -8.857], [2.101, 7.905, -8.914], [-4.526, 6.413, -8.984], [-0.011, 11.156, -6.791], [2.331, 3.212, -6.812], [0.009, 4.611, -6.653], [-2.324, 3.299, -6.722], [0.0, 12.537, -4.5], [-2.25, 7.905, -4.5], [0.0, 6.213, -4.5], [2.25, 7.905, -4.5], [0.0, 11.068, -2.25], [2.25, 3.273, -2.25], [0.0, 4.744, -2.25], [-2.25, 3.273, -2.25], [0.0, 12.537, 0.0], [-2.25, 7.905, 0.0], [0.0, 6.213, 0.0], [2.25, 7.905, 0.0], [0.0, 11.068, 2.25], [2.25, 3.273, 2.25], [0.0, 4.744, 2.25], [-2.25, 3.273, 2.25], [0.0, 12.537, 4.5], [-2.25, 7.905, 4.5], [0.0, 6.213, 4.5], [2.25, 7.905, 4.5], [-0.005, 10.991, 6.675], [2.245, 3.176, 6.861], [-0.005, 4.667, 6.676], [-2.255, 3.175, 6.862], [-0.007, 0.316, 8.376], [-0.007, 6.64, 8.376], [2.243, 8.0, 9.237], [-2.258, 8.001, 9.237], [2.236, 4.919, 12.188], [-2.265, 4.919, 12.188], [-0.013, 8.156, 12.551], [-0.013, 1.832, 12.551], [2.238, 7.525, 13.296], [-2.263, 7.525, 13.297], [-0.014, 12.004, 13.351], [-0.014, 5.68, 13.35], [1.09, 9.755, 14.273], [-1.116, 9.756, 14.275], [1.091, 3.43, 14.272], [-1.116, 3.431, 14.274], [2.236, 5.836, 14.938], [-2.263, 5.835, 14.94], [-0.011, 7.364, 15.001], [-0.012, 1.039, 15.001], [-0.011, 11.343, 15.891], [-0.011, 5.018, 15.89], [2.236, 8.174, 15.888], [-2.265, 8.173, 15.888], [-0.016, 8.966, 16.754], [-0.016, 2.641, 16.753], [2.24, 4.242, 16.739], [-2.26, 4.242, 16.74], [1.116, 6.599, 17.551], [-3.384, 6.6, 17.55], [-1.139, 6.602, 17.553], [3.357, 6.601, 17.554], [-0.006, 10.58, 18.429], [-0.006, 4.256, 18.428], [-2.269, 8.938, 18.415], [2.232, 8.941, 18.415], [-2.267, 5.018, 19.28], [2.234, 5.016, 19.28], [-0.007, 8.175, 19.284], [-0.008, 1.853, 19.284], [-0.026, 5.783, 20.152], [-0.026, 12.11, 20.152], [-2.249, 7.411, 20.155], [2.254, 7.411, 20.154], [1.112, 3.434, 21.017], [1.112, 9.761, 21.015], [-1.136, 3.436, 21.017], [-1.138, 9.758, 21.015], [0.0, 7.405, 21.82], [-0.005, 1.079, 21.823], [-2.272, 5.793, 21.82], [2.222, 5.793, 21.819], [2.243, 8.188, 22.694], [-2.256, 8.184, 22.693], [-0.021, 5.012, 22.698], [-0.018, 11.333, 22.69], [-0.018, 2.647, 23.606], [-0.017, 8.968, 23.613], [-2.255, 4.231, 23.613], [2.241, 4.23, 23.608]]}}], "notes_on_the_results": {"notes": ["in cells 1 and 2 the two interfaces together are rich in the semiconductor's anions, as the search could choose among a face's endings and add atoms; a real contact with fewer to draw on could have another barrier", "at electron barriers under 0.14 eV the Fermi level is inside r²SCAN's own conduction band, whose electrons may hold the barrier up", "the search could add or remove atoms at the chemical potentials given, as if from a reservoir, and the interface energy includes what that gained; had the two crystals been their only source, with pure elements left over or the alloy's proportions shifted, the same cells would give 1.52 J/m², or less if those elements reacted in turn"]}, "run_times": ["structure search with the learned potential PET-MAD, 3 runs (113 to 162 atoms): 973 to 1,567 s each on 16 vCPUs (AMD EPYC).", "r²SCAN relaxation in our DFT code, 2 runs (113 to 162 atoms): 190 to 398 s each on 16 vCPUs (AMD EPYC).", "r²SCAN single point in our DFT code (162 atoms): 1,201 s on 16 vCPUs (AMD EPYC).", "r²SCAN single point in our DFT code (113 atoms): 204 s on 16 vCPUs (Intel Xeon)."]}